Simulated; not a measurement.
{"property": "XPS core-level shifts at a defect", "host": "α-Al₂O₃", "formula": "Al2O3", "space_group": "R-3c", "defect": "C on a site of Al next to an interstitial H", "symbol": "C_Al–H_i(+2)", "charge": 2, "series": ["Core-level shifts of C in α-Al₂O₃", "Core-level shifts of the host's atoms around a guest on a site of Al next to an interstitial H in α-Al₂O₃"], "method": "Every value is calculated by DFT, and not measured, in the plane-wave PAW program VASP 6.6.1. The cell has 190 sites, on a lattice from r²SCAN in our DFT code, with one mean-value k-point, a cutoff of 410 eV and the PAW files Al_GW, C, H and O. The start is the lowest state of this charge in an earlier search of many sites, shapes and spins, in r²SCAN and HSE06. Its relaxation is in the meta-GGA r²SCAN, as a closed shell. That state's bonds, charges and core levels are used to choose at most three atoms, within 5.5 Å of the defect. On that structure, r²SCAN, the screened hybrid HSE06 and the GGA PBEsol give each one's binding energy as the difference of two total energies (ΔSCF), without and with a whole core hole. Its electron leaves the cell, the valence electrons relax, and the atoms and the other core electrons are held. The hole has no spin, and there is no spin–orbit coupling. Such an energy holds a constant of the PAW file, so only its shift is given, from a reference in the same supercell. Our own code aligns each cell with the perfect one by its far atoms' core levels, and takes out the potential of a charged defect's images, as Kumagai and Oba's point charges (Phys. Rev. B 89, 195205) in the crystal's calculated static permittivity. Bader charges are from critic2, with the smooth valence density summed in the whole density's basins, so they can differ from all-electron ones. The warm-ups start from neutral atoms' density, which in a charged cell draws a harmless warning from VASP's mixer (BRMIX).", "definitions": "A positive shift is to a higher binding energy. It's that between two peaks of one sample, with one Fermi level, in the limit of few defects. A defect that moves the Fermi level also moves all the peaks together, which isn't counted. A charged defect's own potential is counted, with no screening by free carriers or by a nearby defect of the other sign. The initial-state part is from the Kohn–Sham core level in the ground state, and the screening part is the rest, which is negative where the electrons screen the hole better than at the reference. The final state is the one that an SCF with a closed shell reached, and there are no satellites, widths or intensities. Few atoms lie beside a dilute defect, so a shift doesn't show that its peak could be seen. A small v is a vacancy.", "lab_check": "This method missed its lab check, whose mark was a mean miss of 25%. On 36 shifts of a host's atom with one or two known bonds changed, r²SCAN's mean miss was 0.63 eV, or 56% of the measured shifts' mean size (59% in HSE06 and 52% in PBEsol). Of the 34 that were measured at 0.3 eV or more, it gave 33 the right sign and 1 almost no shift, but it gave the smaller shift of Si–H in silicon the wrong sign. All are lines of O, C, Si, Ge or As, so no metal's line was checked, and none was measured at a lone defect in a bulk crystal. They are of the same bond at a surface, at an interface or in a film, where its strain, screening and charge differ. Our shift was too large in 13 of the 14 where our defect was charged (mostly O–H), and too small in 15 of the 22 where it was neutral. On 6 shifts between two forms of a guest, mostly in heavily doped or implanted samples, r²SCAN's mean miss was 2.55 eV (89%), with every sign right. Most of that miss is from two shifts in SiO₂ between forms of opposite charge, which it made about 2.5 times too large.", "known_error": "In our tests in r²SCAN, a cell about twice as large moved 35 shifts at 16 charged defects by a mean 0.02 eV (1.5% of their mean size) and at most 0.08, and 12 shifts at 6 neutral ones by a mean 0.04 eV (6%) and at most 0.15, at a deep defect in silicon. A cutoff of 600 eV with harder PAW files for the light elements moved 20 shifts by a mean 0.01 eV (0.7%). Like atoms' core levels in the perfect cells differ by up to 0.04 eV, and mostly by under 0.01, so a shift of under 0.1 eV means little. Searching 61 defects again, with three times the random moves, found a lower state at 7 of their 183 stable charges (4%).", "notes": ["H has no core level."], "lines": [{"line": "C 1s", "atom": "C2", "which": "the defect's own C", "neighbours_in_r²SCAN": "3 O at 1.29 Å", "Bader_charge_in_r²SCAN_e": 2.32, "against": "the line of C_Al(+1) in the same crystal", "note": "With the hole the lowest empty level lies only 0.14 eV in r²SCAN and 0.10 eV in PBEsol above the highest filled one, at this k-point, and the far atoms feel only part of the charge that they do of a hole in the perfect crystal (70% in PBEsol). So some charge may have fallen towards that hole, or another final state may lie close by, and this shift is less sure. With the hole in the reference the lowest empty level lies only 0.16 eV in r²SCAN and 0.14 eV in PBEsol above the highest filled one, at this k-point. So some charge may have fallen towards that hole, or another final state may lie close by, and this shift is less sure.", "shift_eV": {"r²SCAN": 0.37, "HSE06": 0.37, "PBEsol": 0.37}, "agreement_between_methods": "The three methods agree on the sign. They span 0.00 eV, or 0% of their mean size.", "parts_in_r²SCAN_eV": {"initial_state": 0.22, "screening": 0.15}, "alignment_and_images_included_in_r²SCAN_eV": 0.3, "reference_sites_in_r²SCAN": [{"neighbours": "3 O at 1.30 Å", "Bader_charge_e": 2.31}]}, {"line": "O 1s", "atom": "O5", "which": "an O that is bonded to H, and is on or near a site of its own, 1.0 Å from the nearest part of the defect", "neighbours_in_r²SCAN": "1 H at 1.01 Å and 3 Al at 1.88 to 1.91 Å", "Bader_charge_in_r²SCAN_e": -1.57, "against": "the line of O in the perfect crystal", "shift_eV": {"r²SCAN": 2.5, "HSE06": 2.51, "PBEsol": 2.36}, "agreement_between_methods": "The three methods agree on the sign. They span 0.15 eV, or 6% of their mean size.", "parts_in_r²SCAN_eV": {"initial_state": 2.19, "screening": 0.31}, "alignment_and_images_included_in_r²SCAN_eV": 0.5, "reference_sites_in_r²SCAN": [{"neighbours": "4 Al at 1.86 to 1.97 Å", "Bader_charge_e": -1.67}]}, {"line": "O 1s", "atom": "O8", "which": "of the O at and around the defect, the one with the largest initial-state shift, which is on or near a site of its own, 1.3 Å from the nearest part of the defect", "neighbours_in_r²SCAN": "1 C at 1.29 Å and 2 Al at 1.98 to 1.99 Å", "Bader_charge_in_r²SCAN_e": -1.37, "against": "the line of O in the perfect crystal", "shift_eV": {"r²SCAN": 3.38, "HSE06": 3.4, "PBEsol": 3.21}, "agreement_between_methods": "The three methods agree on the sign. They span 0.19 eV, or 6% of their mean size.", "parts_in_r²SCAN_eV": {"initial_state": 3.32, "screening": 0.06}, "alignment_and_images_included_in_r²SCAN_eV": 0.59, "reference_sites_in_r²SCAN": [{"neighbours": "4 Al at 1.86 to 1.97 Å", "Bader_charge_e": -1.67}]}], "structure_in_r²SCAN": {"shape": "One Al lies between the sites, with 6 O at 1.83 to 1.99 Å. One C lies between the sites, with 3 O at 1.29 Å. One Al lies between the sites, with 6 O at 1.90 to 1.94 Å. One H lies between the sites, with 1 O at 1.01 Å. A 6-fold site of Al is empty, 1.66 Å from the Al, 1.36 Å from the C and 4.61 Å from the Al. A 6-fold site of Al is empty, 5.14 Å from the C and 1.89 Å from the Al. A 6-fold site of Al is empty, 4.31 Å from the Al, 1.29 Å from the C and 1.96 Å from the Al.", "largest_force_eV_per_Å": 0.02, "nearest_and_most_shifted_atoms": {"columns": "atom, x, y and z (Å from the defect's middle), Bader charge (e), and initial-state shift (eV; Al 2p, C 1s and O 1s) from its own site in the perfect crystal, or for one of the defect's own atoms from its reference", "rows": ["Al1 -0.017 0.181 4.575 +2.50 +0.86", "C2 -0.019 0.183 1.554 +2.32 +0.22", "Al3 -0.007 0.199 -1.699 +2.51 +0.52", "H4 0.091 -1.111 -4.017 +0.68 –", "O5 0.661 -1.181 -4.853 -1.57 +2.19", "O6 -0.663 1.304 1.564 -1.37 +3.32", "O7 1.274 0.178 1.570 -1.37 +3.31", "O8 -0.670 -0.935 1.568 -1.37 +3.32", "O9 -0.877 -1.187 -2.714 -1.65 +0.77", "O10 0.889 -1.216 3.819 -1.67 +0.89", "O11 0.740 1.665 3.819 -1.67 +0.84", "O12 -1.683 0.089 3.822 -1.67 +0.85", "O13 -0.735 1.672 -2.647 -1.67 +0.26", "O14 1.642 0.056 -2.645 -1.67 +0.39", "O15 0.709 -1.301 -0.697 -1.67 +0.48", "O16 0.908 1.558 -0.702 -1.67 +0.44", "O17 -0.842 1.471 5.822 -1.69 +1.05", "O18 1.488 0.230 5.860 -1.69 +1.06", "O19 -0.719 -1.184 5.846 -1.69 +1.08", "Al20 2.333 -1.227 2.504 +2.52 +1.02"]}, "references": {"C_Al(+1)": "One C lies 0.86 Å from a 6-fold site of Al, with 3 O at 1.30 Å."}, "primitive_cell_Å": ["-4.7596 0.0000 0.0000", "2.3798 -4.1219 0.0000", "-2.3798 1.3740 4.3321"], "supercell_matrix": [[-2, -3, -1], [0, 2, -1], [3, 0, -1]], "nearest_image_Å": 12.7}, "run_times": ["r²SCAN relaxation in VASP, with core levels and a triplet's single point, 2 runs (190 to 191 atoms): 694 to 727 s each on 16 vCPUs (AMD EPYC).", "r²SCAN relaxation of the perfect cell in VASP, with core levels and Bader charges (190 atoms): 284 s on 16 vCPUs (AMD EPYC).", "r²SCAN single point in VASP, and its Bader charges in critic2, 3 runs (190 to 191 atoms): 193 to 226 s each on 16 vCPUs (AMD EPYC, Intel Xeon).", "r²SCAN single points without a core hole and with each, in VASP, from a semilocal warm-up, 3 runs (190 to 191 atoms): 305 to 1,005 s each on 16 vCPUs (AMD EPYC).", "HSE06 single point without a core hole, in VASP, from a semilocal warm-up, 3 runs (190 to 191 atoms): 690 to 1,161 s each on 16 vCPUs (AMD EPYC, Intel Xeon).", "HSE06 single point with a core hole, in VASP, from a semilocal warm-up, 5 runs (190 to 191 atoms): 984 to 1,529 s each on 16 vCPUs (AMD EPYC, Intel Xeon).", "PBEsol single points without a core hole and with each, in VASP, from a semilocal warm-up, 3 runs (190 to 191 atoms): 150 to 537 s each on 16 vCPUs (AMD EPYC).", "PBEsol single point without a core hole, in VASP, from a semilocal warm-up (190 atoms): 63 s on 16 vCPUs (Intel Xeon)."]}